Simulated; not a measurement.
{"material": "amorphous SiO₂/largely crystalline HfO₂ with an oxide layer of 50% Ca and 50% U", "family": "dipole layers between amorphous silica and largely crystalline hafnia", "design": {"dopant": "U", "codopant": "Ca", "share": 50}, "added_cations_1e14_per_cm2": {"Ca": 3.63, "U": 3.63}, "method": "Learned potentials made this structure. NEP89 quenched the two films, and PET-MAD relaxed them, and then, with every mass set to 25 u, melted the middle of the stack at 5000 K, held it at 3200 K for 4.5 ps, cooled it to 1400 K in 9 ps and then to 100 K, and relaxed it. r²SCAN at 500 eV (PAW, Γ point, dipole correction) then relaxed it for up to 12 steps, towards 0.12 eV/Å. Atoms tagged 0 stayed where the potentials put them, and those tagged 2 moved as one body. The undoped stacks' and crystalline oxides' values were calculated beforehand in the DFT code, with the same PAW files. A threshold shift is the vacuum step of a blank, which is the same stack with a layer of HfO₂, less this stack's.", "check_against_measurements": "This method missed its check: for six elements, differences between mean shifts were 0.32 V off, where 0.25 was allowed and predicting no change gives 0.44. That supports a large change's direction, and not its size. The other quantities are unchecked. No measured shift was compared for Ca. No measured shift was compared for U.", "limits": "There is no silicon channel, gate metal or fixed charge, and the layer was put at the interface by hand. The potentials have no explicit long-range electrostatics. PET-MAD's energies favour large dipoles more than r²SCAN's do, so it probably exaggerates differences between layers. The slab's free faces can set its gap. The melt's height is fixed by an assumed volume for each oxide, which the added thickness mostly repeats.", "note": "This is one small glass. Its step scatters from glass to glass by 0.6 to 1.2 V, depending on the layer, so only the mean of many is a prediction. A state's shares are as the DFT code divides it among the atoms, and another division would give other shares.", "zero_of_the_shifts": "The blank only adds HfO₂ to HfO₂, which should shift nothing, yet its vacuum step lies 0.26 ± 0.05 V from that of the stack with no layer, for an unknown cause. So the zero of these shifts is unsure by about that much, and those from the blank were mostly more negative than the measured ones.", "threshold_shift_of_all_cells_V": {"mean": -0.321, "standard_error": 0.074, "cells": 124, "mean_from_the_stack_with_no_layer": -0.041}, "r2SCAN": {"vacuum_step_hafnia_less_silica_eV": -1.239, "slab_gap_eV": 0.894, "highest_filled_state_shares": {"O": 0.91, "Si": 0.03, "Hf": 0.01, "Ca": 0.01, "U": 0.04}, "lowest_empty_state_shares": {"O": 0.1, "Si": 0.0, "Hf": 0.0, "Ca": 0.0, "U": 0.89}, "threshold_shift_V": -0.189, "largest_force_left_eV_per_angstrom": 0.222, "dopants": {"Ca": {"effective_coordination_number": 4.94, "oxygen_bond_angstrom": 2.316, "share_of_its_oxygens_on_Si": 0.15, "share_of_its_oxygens_on_Hf": 0.6}, "U": {"effective_coordination_number": 4.33, "oxygen_bond_angstrom": 1.996, "share_of_its_oxygens_on_Si": 0.55, "share_of_its_oxygens_on_Hf": 0.23}}, "Si_O_Si_bridges": 41, "oxygens_on_one_Si": 14, "O_O_bonds": 0}, "structure_from_the_learned_potentials": {"cell_angstrom": [10.5, 10.5, 30.0], "elements": "O Si Si Si O O O Si O O O Si Si O Si O Si Si Si O Si O O Si O O O Si Si O O O O O Si O O Si O O Si O O O O Si O O Si O O O O Si O Si O O O Si Si O O Si O O O O O O O O O O O O O O O Hf O O O Hf O O O Hf O O Hf O Hf O O O O Hf O O O Hf O O Hf O O Hf Hf Hf O O O Hf O Hf O O O O O Hf Hf Hf Hf O O O Hf Hf O O Hf O O O Hf Hf Hf O Hf O O O O O O O O O Ca O O U Ca O O O O U O O O U Ca U O Ca", "tags": "001111000001101110010001101001100011101001111100110101001111100011011110122121111112121212212111211222211221211221212212121221111222122211212221111111111111111111111111", "positions_angstrom": [[3.377, 3.662, 6.122], [4.443, 4.417, 7.106], [7.276, 6.742, 9.177], [6.386, 2.719, 10.272], [8.072, 6.868, 13.042], [10.169, 5.656, 11.625], [4.053, 10.207, 8.57], [3.452, 9.07, 7.568], [10.32, 10.194, 5.935], [0.429, 7.787, 7.218], [9.6, 4.135, 7.433], [7.73, 2.284, 12.74], [5.26, 0.245, 9.543], [0.727, 4.237, 5.478], [9.601, 1.058, 15.024], [5.849, 1.716, 9.091], [0.569, 7.022, 11.598], [1.226, 7.245, 8.567], [0.24, 4.218, 8.552], [7.324, 1.744, 11.239], [5.361, 7.169, 7.05], [0.87, 9.965, 8.39], [9.397, 2.346, 5.444], [8.723, 8.372, 12.903], [0.751, 1.269, 10.238], [4.699, 8.564, 6.663], [8.496, 3.753, 12.352], [9.644, 3.925, 5.846], [10.428, 0.563, 9.065], [5.872, 7.792, 14.623], [9.087, 10.426, 9.652], [4.219, 6.012, 6.983], [7.773, 5.666, 8.078], [6.551, 6.678, 6.058], [1.49, 2.177, 11.336], [6.78, 6.495, 10.749], [10.024, 3.76, 9.923], [0.819, 9.331, 6.89], [7.023, 4.141, 10.17], [2.749, 7.837, 8.405], [1.814, 3.294, 6.324], [8.376, 7.92, 9.348], [1.634, 9.259, 20.637], [6.228, 2.451, 13.355], [8.375, 9.195, 14.208], [3.556, 6.287, 12.088], [6.019, 4.172, 6.713], [0.948, 5.666, 8.663], [7.999, 9.34, 10.081], [6.519, 9.75, 9.584], [9.992, 1.498, 7.812], [10.298, 8.107, 12.516], [1.41, 1.772, 5.914], [3.77, 4.052, 10.189], [2.364, 9.515, 6.439], [7.235, 5.285, 6.568], [1.984, 6.603, 12.288], [2.389, 1.278, 12.315], [0.78, 7.654, 10.109], [9.894, 4.08, 11.518], [4.553, 8.376, 13.898], [4.112, 3.984, 8.63], [5.928, 7.349, 8.578], [10.37, 1.303, 6.23], [4.365, 7.686, 12.392], [0.437, 3.057, 12.208], [1.483, 3.366, 7.922], [8.007, 9.147, 11.668], [4.736, 0.49, 11.085], [8.562, 1.442, 13.766], [3.709, 5.629, 10.584], [8.346, 4.826, 5.452], [10.283, 1.656, 18.7], [3.379, 5.328, 22.738], [10.378, 0.077, 22.735], [8.658, 1.588, 20.874], [6.877, 7.856, 22.548], [5.124, 1.448, 20.853], [0.24, 0.206, 14.37], [3.332, 8.211, 20.476], [1.596, 3.973, 20.475], [1.062, 4.086, 17.608], [8.834, 0.381, 16.349], [10.379, 3.854, 24.124], [10.367, 9.54, 18.824], [8.627, 2.561, 24.495], [5.037, 3.931, 20.727], [1.628, 1.191, 23.018], [10.041, 2.531, 15.612], [5.127, 7.813, 24.503], [3.379, 3.853, 24.12], [6.14, 0.227, 15.884], [5.13, 1.19, 23.018], [1.865, 0.626, 16.888], [1.621, 1.403, 20.795], [3.324, 1.523, 18.809], [3.377, 2.602, 22.534], [6.855, 8.171, 20.368], [3.437, 6.7, 19.122], [1.632, 5.001, 24.554], [3.378, 0.075, 22.732], [8.628, 6.446, 23.035], [1.627, 2.56, 24.488], [4.463, 9.992, 13.655], [1.709, 5.466, 19.074], [8.628, 10.257, 24.552], [10.379, 5.33, 22.742], [8.54, 5.716, 19.002], [10.377, 9.11, 24.13], [8.661, 0.203, 19.135], [8.6, 6.72, 20.863], [5.128, 2.559, 24.49], [10.371, 2.606, 22.536], [6.72, 2.664, 20.418], [5.129, 5.0, 24.553], [10.422, 8.13, 20.392], [10.369, 7.857, 22.549], [8.626, 7.814, 24.51], [5.217, 6.675, 20.925], [6.877, 2.604, 22.535], [8.603, 9.306, 20.657], [8.628, 1.194, 23.02], [5.184, 5.398, 19.295], [5.13, 6.442, 23.031], [6.88, 3.853, 24.123], [2.058, 6.524, 17.013], [5.112, 9.181, 20.38], [7.082, 1.552, 18.821], [1.647, 0.15, 18.771], [3.378, 9.109, 24.127], [6.88, 5.329, 22.74], [1.629, 10.256, 24.548], [0.018, 2.664, 20.505], [5.127, 10.256, 24.549], [1.626, 7.814, 24.502], [8.63, 5.002, 24.556], [9.821, 3.31, 17.375], [3.39, 2.782, 20.366], [6.878, 9.108, 24.129], [3.482, 4.198, 18.774], [1.628, 6.443, 23.032], [6.879, 0.076, 22.735], [3.376, 7.854, 22.546], [1.61, 6.7, 20.878], [4.918, 5.823, 17.145], [10.426, 6.639, 18.935], [6.807, 6.821, 18.848], [6.781, 4.83, 14.148], [3.26, 8.157, 14.886], [3.02, 9.153, 18.512], [2.799, 2.715, 16.91], [3.686, 2.025, 14.546], [8.623, 4.89, 17.121], [4.418, 1.466, 12.884], [5.183, 0.124, 18.648], [2.399, 3.301, 10.573], [8.179, 7.78, 16.473], [6.964, 4.346, 19.292], [7.233, 9.452, 18.494], [7.285, 9.331, 16.065], [9.516, 4.034, 19.509], [5.148, 8.582, 17.129], [4.894, 3.162, 11.044], [6.628, 5.519, 12.461], [2.202, 10.329, 14.848], [3.629, 7.51, 17.005], [4.436, 5.253, 12.964], [6.863, 5.974, 16.056]]}, "structure_after_r2SCAN": {"cell_angstrom": [10.5, 10.5, 30.0], "elements": "O Si Si Si O O O Si O O O Si Si O Si O Si Si Si O Si O O Si O O O Si Si O O O O O Si O O Si O O Si O O O O Si O O Si O O O O Si O Si O O O Si Si O O Si O O O O O O O O O O O O O O O Hf O O O Hf O O O Hf O O Hf O Hf O O O O Hf O O O Hf O O Hf O O Hf Hf Hf O O O Hf O Hf O O O O O Hf Hf Hf Hf O O O Hf Hf O O Hf O O O Hf Hf Hf O Hf O O O O O O O O O Ca O O U Ca O O O O U O O O U Ca U O Ca", "tags": "001111000001101110010001101001100011101001111100110101001111100011011110122121111112121212212111211222211221211221212212121221111222122211212221111111111111111111111111", "positions_angstrom": [[3.377, 3.662, 6.122], [4.443, 4.417, 7.106], [7.246, 6.684, 9.215], [6.326, 2.798, 10.181], [8.336, 6.92, 13.222], [10.106, 5.748, 11.533], [4.053, 10.207, 8.57], [3.452, 9.07, 7.568], [10.32, 10.194, 5.935], [0.429, 7.787, 7.218], [9.6, 4.135, 7.433], [7.728, 2.459, 12.714], [5.285, 0.242, 9.49], [0.727, 4.237, 5.478], [9.919, 1.288, 14.747], [5.818, 1.721, 9.056], [0.563, 7.062, 11.559], [1.226, 7.245, 8.567], [0.24, 4.218, 8.552], [7.211, 1.87, 11.261], [5.361, 7.169, 7.05], [0.87, 9.965, 8.39], [9.397, 2.346, 5.444], [8.816, 8.465, 12.872], [0.749, 1.295, 10.243], [4.699, 8.564, 6.663], [8.428, 3.924, 12.286], [9.644, 3.925, 5.846], [10.428, 0.563, 9.065], [5.998, 7.687, 13.745], [9.103, 10.407, 9.671], [4.219, 6.012, 6.983], [7.773, 5.666, 8.078], [6.551, 6.678, 6.058], [1.463, 2.279, 11.298], [6.812, 6.541, 10.845], [9.983, 3.777, 9.904], [0.819, 9.331, 6.89], [6.914, 4.198, 9.928], [2.749, 7.837, 8.405], [1.814, 3.294, 6.324], [8.365, 7.872, 9.328], [2.308, 9.171, 20.392], [6.277, 2.617, 13.433], [8.451, 9.446, 14.068], [3.498, 6.424, 11.924], [6.019, 4.172, 6.713], [0.948, 5.666, 8.663], [8.009, 9.298, 10.036], [6.55, 9.763, 9.525], [9.992, 1.498, 7.812], [10.378, 8.223, 12.457], [1.41, 1.772, 5.914], [3.713, 4.108, 10.155], [2.364, 9.515, 6.439], [7.235, 5.285, 6.568], [1.922, 6.515, 12.259], [2.519, 1.494, 12.233], [0.795, 7.698, 10.086], [9.857, 4.17, 11.476], [4.596, 8.448, 13.529], [4.112, 3.984, 8.63], [5.928, 7.349, 8.578], [10.37, 1.303, 6.23], [4.03, 7.962, 12.06], [0.388, 3.132, 12.18], [1.483, 3.366, 7.922], [7.982, 9.07, 11.622], [4.758, 0.456, 11.044], [8.707, 1.672, 13.663], [3.665, 5.692, 10.48], [8.346, 4.826, 5.452], [10.886, 1.557, 18.574], [4.019, 5.264, 22.583], [11.017, 0.013, 22.58], [9.3, 1.498, 20.75], [7.517, 7.792, 22.393], [5.757, 1.392, 20.676], [0.465, 0.369, 14.029], [3.992, 8.109, 20.311], [2.216, 3.895, 20.331], [1.627, 3.95, 17.502], [9.257, 0.648, 16.15], [11.018, 3.79, 23.969], [10.973, 9.462, 18.68], [9.266, 2.497, 24.34], [5.645, 3.865, 20.582], [2.268, 1.127, 22.863], [10.521, 2.695, 15.332], [5.767, 7.749, 24.348], [4.019, 3.789, 23.966], [6.46, 0.335, 16.222], [5.77, 1.126, 22.863], [2.309, 0.626, 16.734], [2.258, 1.314, 20.65], [3.898, 1.444, 18.648], [4.016, 2.538, 22.38], [7.482, 8.081, 20.209], [4.072, 6.623, 18.929], [2.272, 4.937, 24.4], [4.018, 0.011, 22.577], [9.268, 6.382, 22.88], [2.267, 2.496, 24.334], [4.63, 10.075, 13.58], [2.33, 5.377, 18.919], [9.268, 10.193, 24.397], [11.019, 5.266, 22.587], [9.184, 5.604, 18.922], [11.017, 9.046, 23.976], [9.299, 0.151, 19.084], [9.216, 6.652, 20.717], [5.768, 2.495, 24.335], [11.01, 2.542, 22.382], [7.359, 2.618, 20.285], [5.768, 4.936, 24.398], [11.065, 8.049, 20.237], [11.009, 7.793, 22.394], [9.265, 7.75, 24.355], [5.853, 6.609, 20.75], [7.516, 2.54, 22.38], [9.231, 9.215, 20.532], [9.267, 1.13, 22.866], [5.787, 5.301, 19.15], [5.77, 6.378, 22.876], [7.519, 3.789, 23.968], [2.616, 6.415, 16.892], [5.742, 9.099, 20.214], [7.757, 1.512, 18.706], [2.276, 0.06, 18.599], [4.018, 9.045, 23.972], [7.52, 5.265, 22.585], [2.269, 10.192, 24.394], [0.665, 2.578, 20.362], [5.767, 10.192, 24.395], [2.265, 7.75, 24.347], [9.27, 4.938, 24.401], [10.38, 3.197, 17.21], [4.0, 2.704, 20.221], [7.518, 9.044, 23.974], [4.085, 4.108, 18.633], [2.268, 6.379, 22.877], [7.519, 0.012, 22.58], [4.016, 7.79, 22.392], [2.266, 6.628, 20.712], [5.465, 5.67, 16.991], [11.049, 6.548, 18.811], [7.453, 6.74, 18.641], [6.776, 5.045, 14.343], [3.556, 8.123, 14.756], [3.725, 9.073, 18.207], [3.406, 2.664, 16.756], [3.85, 2.028, 14.436], [9.272, 4.856, 17.021], [4.546, 1.533, 12.762], [5.791, 0.164, 18.591], [2.299, 3.441, 10.514], [8.782, 8.006, 16.222], [7.567, 4.28, 19.146], [7.816, 9.416, 18.392], [7.766, 9.54, 16.091], [10.09, 3.914, 19.405], [5.905, 8.194, 16.553], [4.817, 3.178, 11.006], [6.658, 5.847, 12.706], [2.334, 10.261, 14.747], [4.221, 7.346, 16.773], [4.49, 5.531, 12.859], [7.556, 6.099, 16.194]]}, "run_times": ["melt and quench of 2 cells with the learned potential PET-MAD, 64 runs (168 atoms): 3,967 to 7,503 s each on 4 vCPUs (AMD EPYC).", "r²SCAN relaxation, 128 runs (168 atoms): 435 to 2,648 s each on 16 vCPUs (AMD EPYC, Intel Xeon).", "HSE06 single point, 4 runs (168 atoms): 721 to 2,052 s each on 16 vCPUs (AMD EPYC, Intel Xeon)."]}